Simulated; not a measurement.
{"formula": "La6RhGe2S14", "space_group": "P1", "property": "band gap and magnetic moments under pressure", "method": {"name": "r²SCAN, from cells of slightly less and more volume with the shape and atoms relaxed, at 0 K", "program": "dft", "known_error": "In our tests of r²SCAN on nine mostly stiff crystals without moments, the gap's dE/d ln V was on average 1.0 eV from the measured one and its dE/dP 7 meV per GPa, though a soft crystal's error per GPa can be many times that, and those tests say nothing of a magnet's slopes."}, "notes": ["The remaining notes are on the crystal's structure and ground state.", "r²SCAN can choose the wrong magnetic order, or give one to a crystal that really has none."], "caution": "The crystal's structure or ground state is in some doubt; see the notes after the results.", "structure": {"cell": {"a": 5.864, "b": 10.227, "c": 10.358, "alpha": 119.18, "beta": 90.44, "gamma": 90}, "sites": [["La", "1a", 0, 0, 0], ["La", "1a", 0.0005, 0.5823, 0.4877], ["La", "1a", 0.4948, 0.4638, 0.7231], ["La", "1a", 0.4973, 0.3524, 0.1325], ["La", "1a", 0.4992, 0.8772, 0.2357], ["La", "1a", 0.9972, 0.1073, 0.5872], ["Rh", "1a", 0.2654, 0.2303, 0.361], ["Ge", "1a", 0.413, 0.8996, 0.6937], ["Ge", "1a", 0.918, 0.5608, 0.0293], ["S", "1a", 0.0169, 0.3973, 0.621], ["S", "1a", 0.0376, 0.3129, 0.213], ["S", "1a", 0.0383, 0.9987, 0.2749], ["S", "1a", 0.2651, 0.8169, 0.469], ["S", "1a", 0.2657, 0.7519, 0.7735], ["S", "1a", 0.2665, 0.126, 0.8346], ["S", "1a", 0.2896, 0.5652, 0.0322], ["S", "1a", 0.4847, 0.4632, 0.4435], ["S", "1a", 0.4872, 0.1518, 0.5143], ["S", "1a", 0.5079, 0.0624, 0.1033], ["S", "1a", 0.7688, 0.7123, 0.9543], ["S", "1a", 0.7701, 0.3339, 0.8863], ["S", "1a", 0.7725, 0.6408, 0.2538], ["S", "1a", 0.7848, 0.8958, 0.6902]], "relaxed_in": "r²SCAN", "starting_structure": "a guess, made by putting other elements into another crystal's structure, and relaxing or resizing it with learned potentials"}, "values": {"gap_slope_with_pressure_meV_per_GPa": -27.4, "gap_slope_with_log_volume_eV": 1.72, "least_direct_gap_slope_with_log_volume_eV": 1.15, "log_moment_slope_with_log_volume": 0.06, "hydrostatic_bulk_modulus_GPa": 62.7}, "ground_state": {"method": "r²SCAN", "program": "dft", "energy_above_hull_meV_per_atom": 1, "band_gap_eV": 0.76, "magnetic_order": "ferromagnetic", "kind_of_order_is_decided_in_this_method": false}, "notes_on_the_results": {"notes": ["With 2% less and more volume (steps of 0.02 in ln V), and the shape and atoms relaxed, in the same magnetic order, the pressure changes by +1.31 and −1.19 GPa, which is a bulk modulus of 62.7 GPa. Each 1% of volume changes a by 0.38%, b by 0.32% and c by 0.30%, and the angles too.", "The r²SCAN gap changes by −35 meV when squeezed and by +34 meV when stretched, so dE/d ln V is 1.72 eV and dE/dP is −27.4 meV per GPa.", "The least direct gap changes by −24 meV when squeezed and by +22 meV when stretched, so its dE/d ln V is 1.15 eV and its dE/dP is −18.3 meV per GPa.", "The integral of the spin density's size, which is 0.05 μB per atom, changes by −0.13% when squeezed and by +0.12% when stretched, so d ln m/d ln V is 0.06. The net moment doesn't change.", "The remaining notes are on the crystal's structure and ground state.", "The crystal's relaxation began in space group P3 with 23 atoms in the primitive cell, and didn't keep that symmetry.", "The magnetic order is undecided, since the lowest states are too close to rank with confidence.", "Without a U, the gap in r²SCAN of a compound with moments on an open d shell can be several times too narrow.", "The ground state leaves out spin–orbit coupling, which is strong on Rh, and can change or remove the moments, and with them the order and any gap."]}, "run_times": {"this_property": ["r²SCAN relaxation in a fixed cell, 11 runs (23 atoms, 96 k-points, spin-polarised): from 1.8 min (3 steps) to 10 min (6 steps) on 16 vCPUs, summing to 56 min.", "r²SCAN single point with band energies, 3 runs (23 atoms, 96 k-points, bands at 81 k-points, spin-polarised): 2.4 to 3.9 min each on 16 vCPUs, summing to 9.4 min.", "Together these used 18 vCPU-hours."]}}